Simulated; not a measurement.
{"formula": "LiBr·H2O", "space_group": "Cmcm", "property": "barrier to an ion's migration", "of": {"ion": "H", "charge": 1, "mechanism": "vacancy", "path": "the easiest"}, "method": {"name": "HSE06 in a supercell, on paths from nudged elastic bands in the learned potential PET-MAD", "program": "The DFT code, with UPET 0.3.1 and ASE 3.30 for the paths", "known_error": "In our tests on 21 barriers of charged defects in insulators, nearly all of them vacancies, HSE06 missed the measured one by 0.16 eV on average and was too low in 17, where r²SCAN missed by 0.13 eV; the only one of H was an added proton's."}, "notes": ["The barrier is the least energy, above the lowest form of one isolated vacancy, at which the hops that were found join into an endless path. The energy to make the vacancy, its binding to other defects, and zero-point motion are left out.", "The potential's own figures, the hops' lengths and the size corrections come from structures that the learned potential PET-MAD relaxed and DFT didn't. The potential was trained on r²SCAN, and has no notion of charge.", "Each energy has its own size correction, for the strain between the defect and its periodic copies, which the potential finds in a cell of 320 atoms.", "HSE06 samples the supercell's whole zone with one special k-point.", "For such a defect a potential can be much farther from DFT than for a simple ion in a salt.", "The search follows a limited number of forms and hops, and can miss a lower path.", "Fixed settings of the search for hops, unless a run says otherwise: BFGS relaxes the defect's forms to 0.015 eV/Å or for 150 steps, whichever comes first. Each hop is first relaxed halfway along, in up to 5 of the roomiest ways past the atoms in between. Only hops that may bear on a barrier, and a few more, get a band, by one of those ways. Another way gets one only if its middle lies below that band's top, so a lower way can be missed. A band starts with 5 to 9 images between its ends, and has springs of 1 eV/Å² and the improved tangent. FIRE moves it to 0.3 eV/Å or for 25 steps, and then, with its top image climbing and looser limits for the others, to 0.04 eV/Å or for 80 steps. A band that passes a resting place is split there. A top image that hasn't settled is then moved on its own, by BFGS. A hop is given up if its ends relax to other places, if over 0.12 eV/Å is left on its top image, or if an atom jumps over 2.2 Å between images. In a larger cell BFGS relaxes each form and saddle to 0.01 eV/Å or for 110 steps, with a saddle kept from moving along its unstable mode, or along its band if none is found. It counts as lost there if its fastest atom's distance to one of its 4 nearest neighbours changes by over 0.3 Å. Any band still running 120 minutes into the search is stopped, and so is any relaxation at 180 minutes.", "Fixed settings of the denser bands in PET-MAD: up to 12 hops that still have no saddle, and may decide the easiest path or the barrier that was asked for, get such bands from two starts, and keep the lower. Those have 7 to 35 images between their ends, whatever number the run has set, and springs of 5 eV/Å². FIRE moves them whole for up to 250 steps, and only then do their top images climb, by BFGS. They are given up 220 minutes into the search, and in this potential the search's other two limits on time are 180 minutes longer than usual.", "Fixed settings of DFT's correction of a hop: it takes up to 10 quasi-Newton steps, which start from the potential's force constants and move no atom over 0.2 Å. They end once the next is predicted to change the energy by under 0.02 eV, or 0.06 after the last that is allowed, and that change is added. A saddle whose first forces reach 0.15 eV/Å (rms) is also tested by a step off it, if any step is left. HSE06 takes its own such steps after the semilocal functional's, from that one's geometry and force constants wherever it has settled the cell.", "The remaining notes are on the crystal's structure and ground state.", "The gap in r²SCAN is typically 20 to 30% too narrow, by our tests."], "values": {"barrier_eV": 0.26, "path_crosses_the_crystal": "along a", "hops_calculated_in_DFT": [{"between": "the spread-out vacancy and the plain vacancy", "atoms_move_by_Å": [1.15, 1.11], "saddle_above_the_lowest_form_eV": 0.26}, {"between": "the plain vacancy and the plain vacancy", "length_Å": 1.53, "direction": "along a", "saddle_above_the_lowest_form_eV": 0.26}], "energy_above_the_lowest_form_eV": {"the spread-out vacancy": 0.0, "the plain vacancy": 0.26}, "size_correction_in_the_barrier_eV": 0.04, "by_the_learned_potential_alone": {"barrier_eV": 0.15, "energies_along_the_limiting_hop_without_size_correction_eV": [0.0, 0.05, 0.09, 0.11, 0.09, 0.08, 0.07], "limiting_hop_bows_by_Å": 0.0}}, "structure": {"cell": {"a": 8.062, "b": 7.97, "c": 7.898}, "sites": [["Li", "4a", 0, 0, 0], ["Li", "4c", 0, 0.3068, 0.25], ["O", "8f", 0, 0.2573, -0.0013], ["H", "16h", 0.0946, 0.3056, 0.5614], ["Br", "8g", 0.2432, 0.0258, 0.25]], "relaxed_in": "r²SCAN", "starting_structure": "a measured one from the Crystallography Open Database"}, "ground_state": {"method": "r²SCAN", "program": "dft", "energy_above_hull_meV_per_atom": 0, "magnetic_order": "none"}, "notes_on_the_results": {"notes": ["The supercell has 80 atoms and repeats every 11.2 Å, with the crystal's lattice held. The vacancy is made by removing H⁺, against a uniform background charge. That sets only the whole cell's charge, and a real vacancy may take another. The lattice is r²SCAN's, and HSE06's own could give another barrier. The potential has no notion of charge, so its own energies may be those of another charge.", "As the potential relaxes it, without DFT, the vacancy is spread out, with 2 H atoms off their sites in place of 3, whose sites span 5.71 Å. It is 0.12 eV higher on a single site.", "The potential, which knows no charge, moves atoms of another element by over 0.7 Å, so DFT also started the charged vacancy without that move. The two starts ended differently. At its last step, settled or not, the one without the move lay 0.22 eV above the lowest form in HSE06.", "The limiting hop runs uphill nearly all the way, so the barrier is the vacancy's own energy at its upper end, from which it has next to no barrier against falling back.", "Where the potential has the limiting hop's saddle, the H that moves farthest has 1 O at 0.98 Å and 1 H at 1.55 Å (of the other atoms the nearest is Li, at 2.53 Å). It starts from between two sites, and on the one that it reaches, its nearest O in the perfect crystal is 1 at 0.98 Å. If its nearest O at the saddle had stayed where it is in the perfect crystal, it would be 1.18 Å away.", "For comparison, r²SCAN by the DFT code puts the limiting saddle 0.25 eV above the same form of the vacancy, with the same correction for the cell's size, where HSE06 has 0.25.", "The vacancy and the saddle were both started with a spin, and ended with none.", "On the vacancy as r²SCAN had relaxed it, HSE06 found forces of 0.14 eV/Å (rms), and took 1 step, which moved atoms by up to 0.05 Å. On the saddle as r²SCAN had relaxed it, HSE06 found forces of 0.14 eV/Å (rms), and took 1 step, which moved atoms by up to 0.06 Å.", "Of 16 candidate hops, the potential has a finished band for 12. The search dropped 2 of the 16 beforehand, for lying over about 5 eV halfway or for sliding to another resting place. With no correction for the cell's size, it has the limiting hop's top at 0.11 eV. The lowest hops that this calculation left to the potential are one from the plain vacancy to the plain vacancy, of 3.25 Å in the bc plane, with its top at 0.69 eV; one from the plain vacancy to the plain vacancy, of 3.59 Å, at 0.71 eV; one from the spread-out vacancy to the spread-out vacancy, in which 5 atoms move, but not in step, by 3.25, 1.15, 1.15, 1.11 and 1.11 Å, at 0.71 eV. Those with no finished band include one from the plain vacancy to the plain vacancy, of 4.71 Å in the ab plane, whose roughly relaxed middle lies at 1.43 eV.", "HSE06's barrier was sought only for the easiest path. In the semilocal functional, the easiest path takes 0.27 eV, and joining hops into one network in all three directions takes 0.96 eV, by a calculation that rests partly on structures which only the potential relaxed.", "In the supercell the potential has 0.11 eV for the saddle that limits its own easiest path, and on the same structures, with no atom moved, a second potential, PET-OMat, has 0.20 eV."]}, "run_times": {"this_property": ["HSE06 single point, 8 runs: from 10 s (20 atoms, 16 k-points) to 58 s (79 atoms, 1 k-point, spin-polarised, charged cell) on 16 vCPUs (AMD EPYC), summing to 6.0 min.", "r²SCAN single point, 14 runs: from 7 s (20 atoms, 16 k-points) to 29 s (79 atoms, 1 k-point, spin-polarised, charged cell) on 4 vCPUs (AMD EPYC), summing to 5.2 min.", "The learned potential PET-MAD, relaxations and nudged elastic bands for a vacancy's hops, then single points of the smaller cell in PET-OMat (79 atoms, at least 12 paths, minima and saddles relaxed again with 319 atoms): 77 min on 16 vCPUs (AMD EPYC).", "The learned potential PET-MAD, finite-difference Hessian to precondition DFT's steps, 5 runs (79 atoms): 90 s to 1.7 min each on 4 vCPUs (AMD EPYC), summing to 8.3 min.", "Together these used 23 vCPU-hours."]}}